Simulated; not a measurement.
{"material": "amorphous SiO₂/largely crystalline HfO₂ with an oxide layer of 75% Al and 25% Pb", "family": "dipole layers between amorphous silica and largely crystalline hafnia", "design": {"dopant": "Pb", "codopant": "Al", "share": 75}, "added_cations_1e14_per_cm2": {"Al": 5.44, "Pb": 1.81}, "method": "Learned potentials made this structure. NEP89 quenched the two films, and PET-MAD relaxed them, and then, with every mass set to 25 u, melted the middle of the stack at 5000 K, held it at 3200 K for 4.5 ps, cooled it to 1400 K in 9 ps and then to 100 K, and relaxed it. r²SCAN at 500 eV (PAW, Γ point, dipole correction) then relaxed it for up to 12 steps, towards 0.12 eV/Å. Atoms tagged 0 stayed where the potentials put them, and those tagged 2 moved as one body. The undoped stacks' and crystalline oxides' values were calculated beforehand in the DFT code, with the same PAW files. A threshold shift is the vacuum step of a blank, which is the same stack with a layer of HfO₂, less this stack's.", "check_against_measurements": "This method missed its check: for six elements, differences between mean shifts were 0.32 V off, where 0.25 was allowed and predicting no change gives 0.44. That supports a large change's direction, and not its size. The other quantities are unchecked. Measured with Al alone, in other stacks: +40 mV for each 10¹⁴/cm² (Suarez-Segovia et al., IEEE Electron Device Letters), and +0.12 V for 0.56 nm of its oxide (Zheng et al., IEEE Transactions on Electron Devices, 2022). No measured shift was compared for Pb.", "limits": "There is no silicon channel, gate metal or fixed charge, and the layer was put at the interface by hand. The potentials have no explicit long-range electrostatics. PET-MAD's energies favour large dipoles more than r²SCAN's do, so it probably exaggerates differences between layers. The slab's free faces can set its gap. The melt's height is fixed by an assumed volume for each oxide, which the added thickness mostly repeats.", "note": "This is one small glass. Its step scatters from glass to glass by 0.6 to 1.2 V, depending on the layer, so only the mean of many is a prediction. A state's shares are as the DFT code divides it among the atoms, and another division would give other shares.", "zero_of_the_shifts": "The blank only adds HfO₂ to HfO₂, which should shift nothing, yet its vacuum step lies 0.26 ± 0.05 V from that of the stack with no layer, for an unknown cause. So the zero of these shifts is unsure by about that much, and those from the blank were mostly more negative than the measured ones. This layer's mean shift is negative from the blank and positive from the stack with no layer, so the calculation doesn't show which way it moves a threshold.", "threshold_shift_of_all_cells_V": {"mean": -0.208, "standard_error": 0.081, "cells": 128, "mean_from_the_stack_with_no_layer": 0.057}, "r2SCAN": {"vacuum_step_hafnia_less_silica_eV": -1.171, "slab_gap_eV": 4.118, "highest_filled_state_shares": {"O": 0.94, "Si": 0.0, "Hf": 0.05, "Pb": 0.0, "Al": 0.01}, "lowest_empty_state_shares": {"O": 0.38, "Si": 0.02, "Hf": 0.02, "Pb": 0.57, "Al": 0.01}, "threshold_shift_V": -0.224, "largest_force_left_eV_per_angstrom": 0.101, "dopants": {"Al": {"effective_coordination_number": 3.95, "oxygen_bond_angstrom": 1.765, "share_of_its_oxygens_on_Si": 0.19, "share_of_its_oxygens_on_Hf": 0.76}, "Pb": {"effective_coordination_number": 3.84, "oxygen_bond_angstrom": 2.451, "share_of_its_oxygens_on_Si": 0.67, "share_of_its_oxygens_on_Hf": 0.5}}, "Si_O_Si_bridges": 44, "oxygens_on_one_Si": 8, "O_O_bonds": 0}, "structure_from_the_learned_potentials": {"cell_angstrom": [10.5, 10.5, 29.0], "elements": "O O Si O Si O O O O O Si Si O O O O O O O Si O O Si O O O O O Si O O O O Si O Si O Si O O Si O O O Si O O O Si O Si Si Si Si Si O O O O O O O O O Si Si Si Si O Si O Si O O O Hf O O O O O O O Hf Hf O O O O O Hf Hf O O O O O O Hf Hf O O Hf O Hf O O Hf Hf O Hf Hf O O Hf O Hf O O Hf O O O O O O Hf O Hf O O Hf O O O Hf O Hf Hf O O Hf Hf O O Pb Al O O Al Al O O O Al O O Pb O O O Al Al", "tags": "1110110010000111110001001100101010111010100110110100000000110000011111112122121211122221112122111121111112211221122212222121222211221112112221121111111111111111111", "positions_angstrom": [[8.224, 1.822, 13.534], [0.16, 3.888, 9.823], [2.261, 0.471, 9.564], [2.556, 7.418, 8.811], [0.857, 2.911, 10.991], [9.372, 7.688, 18.499], [2.048, 0.667, 7.984], [3.734, 3.728, 6.051], [1.626, 9.533, 9.969], [0.396, 8.59, 7.767], [4.088, 7.032, 8.461], [5.14, 9.681, 6.932], [4.251, 5.845, 7.374], [4.009, 4.13, 15.849], [2.65, 6.967, 14.595], [7.53, 4.154, 12.691], [0.179, 7.381, 10.04], [1.336, 5.963, 11.852], [7.866, 5.01, 7.662], [4.957, 4.532, 6.735], [5.914, 10.472, 8.134], [8.26, 10.474, 9.333], [1.022, 4.642, 8.625], [4.654, 8.32, 7.671], [6.275, 1.453, 10.402], [6.103, 9.354, 10.333], [7.579, 8.41, 7.963], [7.849, 2.363, 8.401], [9.351, 1.555, 12.387], [9.134, 9.117, 5.89], [9.923, 0.095, 12.523], [1.551, 3.405, 7.713], [7.259, 4.33, 10.04], [1.189, 8.236, 9.115], [4.973, 0.192, 12.41], [10.437, 6.77, 11.542], [4.503, 7.744, 12.443], [7.139, 3.821, 8.481], [3.982, 5.381, 11.647], [9.204, 5.132, 5.519], [2.488, 5.068, 11.147], [6.347, 9.361, 5.857], [3.873, 10.435, 6.259], [2.317, 5.13, 9.515], [5.281, 0.233, 10.825], [7.524, 7.031, 5.776], [6.56, 6.284, 11.677], [1.319, 1.517, 10.323], [2.306, 0.413, 6.401], [3.805, 0.431, 10.087], [7.704, 5.474, 6.113], [7.001, 9.549, 8.957], [0.225, 5.644, 5.906], [2.143, 3.384, 6.171], [7.676, 8.526, 6.337], [5.615, 3.677, 7.952], [6.231, 4.824, 5.707], [2.024, 1.841, 5.668], [4.926, 6.87, 9.803], [8.769, 1.92, 10.914], [0.423, 7.21, 5.45], [0.58, 5.734, 7.5], [1.295, 9.807, 5.735], [1.266, 4.502, 5.342], [0.193, 8.676, 6.175], [5.018, 6.613, 11.396], [7.664, 5.126, 11.412], [7.782, 1.462, 9.764], [9.14, 5.788, 11.398], [7.646, 3.272, 14.026], [2.243, 3.533, 11.542], [5.199, 3.044, 15.971], [9.188, 6.904, 21.823], [9.368, 2.231, 18.251], [7.438, 9.657, 23.597], [5.691, 8.368, 23.217], [0.458, 0.06, 19.759], [2.192, 4.384, 21.634], [3.898, 0.272, 19.943], [3.942, 1.974, 23.656], [8.159, 6.483, 16.104], [6.689, 8.426, 16.959], [4.419, 1.6, 16.093], [9.194, 3.125, 23.222], [0.44, 0.54, 22.123], [5.696, 4.376, 21.637], [0.444, 1.974, 23.65], [8.599, 3.861, 15.147], [0.426, 8.039, 16.591], [8.621, 10.2, 17.821], [9.189, 8.369, 23.216], [0.444, 6.46, 18.128], [3.935, 9.658, 23.591], [7.439, 7.216, 23.644], [2.657, 10.039, 17.567], [1.2, 9.591, 14.448], [5.53, 5.931, 17.927], [3.94, 5.487, 19.937], [7.44, 5.785, 22.117], [7.473, 1.492, 18.285], [9.456, 4.954, 17.837], [0.332, 5.473, 19.976], [5.748, 9.442, 19.523], [2.112, 5.026, 17.981], [2.309, 9.396, 19.512], [3.937, 7.218, 23.643], [3.94, 4.414, 23.589], [2.545, 5.477, 15.936], [2.271, 3.871, 19.562], [0.436, 9.659, 23.588], [3.938, 5.787, 22.117], [8.687, 8.488, 16.576], [7.489, 5.392, 20.001], [7.444, 1.972, 23.658], [3.94, 0.54, 22.129], [0.442, 4.415, 23.585], [2.173, 8.728, 15.949], [5.694, 9.627, 21.639], [2.191, 6.907, 21.819], [5.694, 3.122, 23.224], [2.193, 1.654, 21.835], [3.104, 7.098, 17.068], [5.69, 6.9, 21.827], [4.15, 8.241, 19.337], [2.187, 9.63, 21.633], [9.192, 4.379, 21.634], [2.193, 3.126, 23.22], [5.693, 1.651, 21.842], [3.832, 1.301, 18.041], [7.316, 2.962, 19.62], [9.191, 1.655, 21.838], [7.442, 0.537, 22.13], [1.949, 2.102, 18.247], [10.253, 7.851, 12.682], [7.471, 0.359, 20.01], [2.189, 8.37, 23.213], [6.161, 2.94, 14.654], [5.841, 4.404, 19.361], [0.439, 5.789, 22.112], [7.444, 4.413, 23.592], [9.184, 9.63, 21.637], [9.174, 4.054, 19.578], [8.914, 9.236, 19.6], [0.44, 7.219, 23.639], [0.029, 2.689, 12.367], [5.877, 10.497, 14.584], [10.099, 9.289, 13.651], [7.241, 8.286, 19.879], [1.521, 7.702, 19.264], [6.39, 6.749, 16.507], [0.382, 1.64, 18.902], [4.14, 2.996, 19.211], [8.814, 9.288, 14.824], [3.972, 9.177, 14.716], [9.292, 5.11, 16.072], [5.438, 6.586, 15.087], [6.164, 3.118, 17.331], [2.757, 9.706, 12.661], [0.549, 5.421, 15.92], [5.724, 0.387, 18.073], [0.459, 2.95, 20.075], [4.316, 7.475, 14.19], [3.984, 6.663, 18.567]]}, "structure_after_r2SCAN": {"cell_angstrom": [10.5, 10.5, 29.0], "elements": "O O Si O Si O O O O O Si Si O O O O O O O Si O O Si O O O O O Si O O O O Si O Si O Si O O Si O O O Si O O O Si O Si Si Si Si Si O O O O O O O O O Si Si Si Si O Si O Si O O O Hf O O O O O O O Hf Hf O O O O O Hf Hf O O O O O O Hf Hf O O Hf O Hf O O Hf Hf O Hf Hf O O Hf O Hf O O Hf O O O O O O Hf O Hf O O Hf O O O Hf O Hf Hf O O Hf Hf O O Pb Al O O Al Al O O O Al O O Pb O O O Al Al", "tags": "1110110010000111110001001100101010111010100110110100000000110000011111112122121211122221112122111121111112211221122212222121222211221112112221121111111111111111111", "positions_angstrom": [[8.206, 1.729, 13.438], [0.172, 3.884, 9.826], [2.276, 0.467, 9.559], [2.556, 7.418, 8.811], [0.868, 2.902, 10.989], [9.36, 7.555, 18.348], [2.048, 0.667, 7.984], [3.734, 3.728, 6.051], [1.638, 9.53, 9.964], [0.396, 8.59, 7.767], [4.088, 7.032, 8.461], [5.14, 9.681, 6.932], [4.251, 5.845, 7.374], [3.981, 4.047, 15.651], [2.619, 6.897, 14.463], [7.533, 4.104, 12.64], [0.175, 7.365, 10.015], [1.338, 5.957, 11.817], [7.866, 5.01, 7.662], [4.957, 4.532, 6.735], [5.914, 10.472, 8.134], [8.262, 10.47, 9.326], [1.022, 4.642, 8.625], [4.654, 8.32, 7.671], [6.297, 1.445, 10.413], [6.108, 9.351, 10.331], [7.579, 8.41, 7.963], [7.849, 2.363, 8.401], [9.369, 1.514, 12.323], [9.134, 9.117, 5.89], [9.939, 0.051, 12.413], [1.551, 3.405, 7.713], [7.241, 4.329, 10.03], [1.189, 8.236, 9.115], [4.978, 0.185, 12.407], [10.43, 6.743, 11.508], [4.49, 7.754, 12.368], [7.139, 3.821, 8.481], [3.994, 5.374, 11.618], [9.204, 5.132, 5.519], [2.498, 5.064, 11.128], [6.347, 9.361, 5.857], [3.873, 10.435, 6.259], [2.329, 5.12, 9.5], [5.294, 0.229, 10.827], [7.524, 7.031, 5.776], [6.569, 6.274, 11.679], [1.348, 1.515, 10.328], [2.306, 0.413, 6.401], [3.822, 0.429, 10.074], [7.704, 5.474, 6.113], [7.001, 9.549, 8.957], [0.225, 5.644, 5.906], [2.143, 3.384, 6.171], [7.676, 8.526, 6.337], [5.615, 3.677, 7.952], [6.231, 4.824, 5.707], [2.024, 1.841, 5.668], [4.959, 6.852, 9.775], [8.814, 1.941, 10.859], [0.423, 7.21, 5.45], [0.58, 5.734, 7.5], [1.295, 9.807, 5.735], [1.266, 4.502, 5.342], [0.193, 8.676, 6.175], [5.034, 6.603, 11.366], [7.663, 5.111, 11.395], [7.793, 1.459, 9.752], [9.144, 5.752, 11.368], [7.612, 3.166, 13.933], [2.245, 3.539, 11.552], [5.143, 2.944, 15.807], [9.183, 6.744, 21.647], [9.356, 2.093, 18.094], [7.433, 9.497, 23.421], [5.686, 8.208, 23.041], [0.449, -0.073, 19.595], [2.188, 4.224, 21.458], [3.914, 0.126, 19.77], [3.937, 1.814, 23.48], [8.114, 6.367, 15.962], [6.658, 8.305, 16.882], [4.359, 1.503, 15.925], [9.189, 2.965, 23.045], [0.435, 0.38, 21.947], [5.691, 4.216, 21.461], [0.439, 1.814, 23.474], [8.54, 3.711, 15.095], [0.369, 7.926, 16.426], [8.622, 10.071, 17.648], [9.184, 8.209, 23.04], [0.433, 6.34, 17.97], [3.93, 9.498, 23.415], [7.434, 7.056, 23.468], [2.625, 9.934, 17.423], [1.162, 9.574, 14.372], [5.477, 5.804, 17.756], [3.913, 5.35, 19.769], [7.435, 5.625, 21.941], [7.459, 1.357, 18.11], [9.44, 4.835, 17.691], [0.355, 5.313, 19.798], [5.754, 9.278, 19.316], [2.117, 4.899, 17.795], [2.316, 9.255, 19.355], [3.932, 7.058, 23.467], [3.935, 4.254, 23.413], [2.49, 5.36, 15.754], [2.228, 3.744, 19.389], [0.431, 9.5, 23.412], [3.933, 5.627, 21.941], [8.666, 8.369, 16.431], [7.472, 5.243, 19.823], [7.439, 1.812, 23.482], [3.936, 0.38, 21.953], [0.437, 4.255, 23.409], [2.122, 8.641, 15.837], [5.689, 9.467, 21.463], [2.186, 6.747, 21.643], [5.689, 2.962, 23.048], [2.188, 1.494, 21.659], [3.022, 6.98, 16.916], [5.685, 6.741, 21.651], [4.137, 8.094, 19.153], [2.182, 9.47, 21.457], [9.187, 4.219, 21.458], [2.188, 2.966, 23.043], [5.688, 1.491, 21.666], [3.828, 1.191, 17.902], [7.291, 2.822, 19.432], [9.186, 1.495, 21.661], [7.437, 0.377, 21.954], [1.938, 1.982, 18.103], [10.23, 7.817, 12.641], [7.465, 0.219, 19.825], [2.184, 8.21, 23.037], [6.114, 2.826, 14.501], [5.818, 4.271, 19.187], [0.434, 5.629, 21.936], [7.44, 4.253, 23.416], [9.179, 9.47, 21.461], [9.155, 3.897, 19.408], [8.918, 9.108, 19.437], [0.436, 7.059, 23.463], [0.042, 2.653, 12.364], [5.866, 10.383, 14.58], [10.078, 9.267, 13.57], [7.25, 8.157, 19.738], [1.504, 7.576, 19.113], [6.351, 6.644, 16.379], [0.372, 1.502, 18.736], [4.119, 2.866, 19.07], [8.764, 9.227, 14.703], [3.931, 9.115, 14.655], [9.252, 5.0, 15.941], [5.427, 6.537, 14.94], [6.096, 3.007, 17.169], [2.754, 9.734, 12.624], [0.499, 5.321, 15.754], [5.717, 0.262, 17.875], [0.436, 2.797, 19.922], [4.276, 7.429, 14.097], [3.918, 6.512, 18.397]]}, "run_times": ["melt and quench of 2 cells with the learned potential PET-MAD, 64 runs (163 atoms): 2,264 to 5,360 s each on 4 vCPUs (AMD EPYC, Intel Xeon).", "r²SCAN relaxation, 128 runs (163 atoms): 98 to 851 s each on 16 vCPUs (AMD EPYC, Intel Xeon).", "HSE06 single point, 4 runs (163 atoms): 408 to 839 s each on 16 vCPUs (AMD EPYC, Intel Xeon)."]}